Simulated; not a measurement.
{"formula": "SrAg3Ga", "space_group": "I4mm", "property": "orbital make-up of the electronic states", "method": {"name": "r²SCAN, with Löwdin's projections of the states", "program": "our DFT code", "known_error": "In our tests on 61 crystals, our DFT code and VASP agreed within 0.05 eV on a centre and 1 point on a share nine times in ten, but another choice of orbitals often changes a share by 10 to 60% of itself, and typically moves a centre by 0.1 eV, or by 0.3 for an early metal's d and 0.7 for a metal's p."}, "notes": ["Our DFT code projects the states on free atoms' orbitals, made orthogonal by Löwdin's method, and our own script averages over energy, so counts and shares are approximate.", "A shell's centre is the mean energy of the middle 80% of its filled states, over all its element's atoms, and its marks are the means around their 10% and 90% points. Its count includes its share of the bonds, so a formally empty shell has one too.", "Energies are from the Fermi level, and states are counted down to −12 eV, or −17 for Ga 4s and Ga 4p. A shell may have gaps between its marks, so its centre is a mean and needn't be a level. Weight in a distant band can pull a mark far out, and the centre too.", "Densities of states are of both spins, and are converged to about 5%, except beside narrow peaks and in dips. Those at the Fermi level are averaged over about 0.1 eV, so beside a steep edge they take in its tail.", "The rest of the states lies in shells that aren't named, such as most elements' outer s, or in no orbital, as between the atoms. Most metals' empty p shells aren't projected on, so their neighbours' counts and shares take in part of that weight.", "The empty d shell of Sr is projected on for the shares, and not for the counts.", "The d shell of Sr is wide enough to take in part of the neighbours' states, so its weight at the Fermi level can be too high."], "structure": {"cell": {"a": 4.553, "c": 10.912}, "sites": [["Sr", "2a", 0, 0, 0], ["Ag", "2a", 0, 0, 0.3917], ["Ag", "4b", 0, 0.5, 0.243], ["Ga", "2a", 0, 0, 0.6263]], "relaxed_in": "r²SCAN", "starting_structure": "a calculated one from the Alexandria database"}, "values": {"filled_shells": {"Ag 4d": {"electrons_per_atom": 9.8, "centre_eV": -4.99, "lower_mark_eV": -5.8, "upper_mark_eV": -4.0}, "Ga 4s": {"electrons_per_atom": 1.5, "centre_eV": -6.42, "lower_mark_eV": -8.0, "upper_mark_eV": -1.7}, "Ga 4p": {"electrons_per_atom": 2.8, "centre_eV": -2.33, "lower_mark_eV": -5.4, "upper_mark_eV": -0.3}}, "states_at_the_fermi_level_per_eV_per_atom": 0.45, "mean_states_per_eV_per_atom_in_ranges_from_the_fermi_level": {"−1.5 to 0 eV": 0.35, "−0.3 to 0 eV": 0.46, "0 to 0.3 eV": 0.46, "0 to 1.5 eV": 0.44}, "shares_at_the_fermi_level_percent": {"Ga 4p": 40, "Sr 4d": 22, "Ag 4d": 7, "Ga 4s": 3, "the rest": 28}, "states_at_the_fermi_level_per_eV_per_atom_of_its_element": {"Sr 4d": 0.49, "Ag 4d": 0.053, "Ga 4s": 0.069, "Ga 4p": 0.9}}, "ground_state": {"method": "r²SCAN", "program": "our DFT code", "energy_above_hull_meV_per_atom": 62, "magnetic_order": "none"}, "notes_on_the_results": {"notes": ["Within 1.5 eV of the Fermi level the density of states, per eV and atom and averaged over about 0.1 eV, is highest (0.52) at +0.50 eV. Within 1.5 eV of the Fermi level it is lowest (0.25) at −0.95 eV."]}, "run_times": {"this_property": ["Our DFT code, r²SCAN single point with density of states, 2 runs (5 atoms, 9×9×9 k-mesh, 16×16×16 k-mesh for the density of states): 71 to 74 s each on 4 vCPUs (AMD EPYC).", "Of these, the runs added for the analysis of the shells (methods run: r²SCAN) used 4.7 vCPU-minutes.", "Of these, the runs added for the analysis of the Fermi level (methods run: r²SCAN) used 4.9 vCPU-minutes.", "A calculation may also rest on runs that weren't added for it."]}}